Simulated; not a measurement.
{"formula": "Mg2NiPdAs2", "space_group": "Ibam", "property": "plasma frequency and Fermi velocity", "method": {"name": "r²SCAN", "program": "The DFT code and BoltzTraP2 26.3.1", "known_error": "In our tests on 28 metals, its plasma frequencies missed the measured ones by 13% in the median and were mostly too high, most of all in the magnets Fe and FeSn, at 1.7 and 2.6 times the measured."}, "notes": ["BoltzTraP2 interpolated the bands from 485 irreducible k-points. The sums over the Fermi surface are at 300 K, without spin–orbit coupling. The plasma frequency is Drude's, unscreened. All electrons are taken to have one mean free path λ, which isn't calculated. Correlations that make electrons heavier are left out."], "structure": {"cell": {"a": 5.756, "b": 12.09, "c": 5.729}, "sites": [["Mg", "8j", 0.2378, 0.3444, 0], ["Ni", "4a", 0, 0, 0.25], ["Pd", "4b", 0.5, 0, 0.25], ["As", "8j", 0.2176, 0.1239, 0]], "relaxed_in": "r²SCAN", "starting_structure": "a calculated one from the Alexandria database"}, "values": {"plasma_frequency_eV": 3.12, "rms_fermi_velocity_1e5_m_per_s": 4.15, "resistivity_times_mean_free_path_1e-16_ohm_m2": 21.8, "lowest_plasma_frequency_eV": 2.51, "highest_plasma_frequency_eV": 3.5, "resistivity_times_mean_free_path_along_best_axis_1e-16_ohm_m2": 16.9, "resistivity_times_mean_free_path_along_worst_axis_1e-16_ohm_m2": 36.3}, "ground_state": {"method": "r²SCAN", "program": "dft", "energy_above_hull_meV_per_atom": 58, "magnetic_order": "none"}, "notes_on_the_results": {"notes": ["The plasma frequency is 3.50 eV along c, 3.28 along a and 2.51 along b, with a root mean square of 3.12. On their own k-mesh, these sums have 0.36 states per eV and atom at the Fermi level.", "The resistivity times λ is 16.9 × 10⁻¹⁶ Ω m² along c, 19.6 along a and 36.3 along b, with a harmonic mean of 21.8."]}, "run_times": {"this_property": ["r²SCAN single point with band energies, 5 runs (12 atoms, 245 k-points): from 11 s (bands at 171 k-points) to 27 s (bands at 320 k-points) on 16 vCPUs (AMD EPYC), summing to 90 s.", "BoltzTraP2, band interpolation and Boltzmann transport, 3 runs (12 atoms, 6 bands): from 3 s (77 irreducible k-points) to 3 s (485 irreducible k-points) on 4 vCPUs, summing to 9 s.", "Together these used 25 vCPU-minutes."]}}